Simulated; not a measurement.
{"material": "TiPt₃ on AlN(0001)", "family": "contacts to nitride semiconductors", "design": {"semiconductor": "AlN", "face": "(0001)", "contact": "TiPt3"}, "name": "TiPt₃ on AlN(0001)", "semiconductor": "AlN", "semiconductor_face": "(0001)", "contact": "TiPt3", "contact_structure": "relaxed from COD 1539263", "contact_space_group": "Pm-3m", "spin": "none, so any magnetic order is left out", "terminating_element": null, "segregated_element": null, "method": "Periodic cells of alternating semiconductor and contact, each with two interfaces and its own orientation of the contact, which takes the strain. The learned potential PET-MAD chose each cell's endings and arrangement. Our DFT code then relaxed all but the semiconductor's middle in r²SCAN (PAW, 480 eV). A barrier joins r²SCAN's Fermi level to the bulk's HSE06 band edges through the electrostatic potential in that middle, with spin–orbit coupling in the valence edge. It is the named face's, and the interface energy is the mean of that face's and the opposite one's. The interface energy is against the bulk semiconductor and the strained contact, whose strain energy is the learned potential's, at the chemical potentials given, which are in the middle of any range that is left free, and against the pure element for any added atoms. That with no reservoir has each cell at the potentials that favour it least, of those that the two crystals allow. A relaxation has settled once its forces are under 0.12 eV/Å and the next step promises under 0.03 eV, or once they are under 0.35 eV/Å and two steps have gained under 0.03 eV.", "check_against_measurements": {"summary": "This method failed its comparison with measurements on such contacts. Against published electron barriers of 13 contacts on GaN and AlN, it was 1.16 eV off (root mean square), though studies of n-type and p-type layers differ by more than that among themselves. Within one study, the difference between two contacts was 1.00 eV off, which is worse than the 0.42 eV of predicting none. AlGaN₂, BN, most compounds and interface energies are unchecked. That comparison came before the search was made to favour stoichiometric faces, and a rerun of most of its cases was still worse than predicting none. The calculated gaps of GaN and AlN are 3.15 and 5.61 eV, against a measured 3.43 (Liu et al., MRS Proceedings) and 6.02 (Physical Review B 82, 075208, 2010). So these values are this method's, and aren't known to be a real contact's.", "properties": {}}, "notes": ["with one cell, the barrier is that of the arrangement found, and another search could give a different one", "on this polar face the barrier is rough, as the potential's slope in the semiconductor's middle is followed in a straight line to the face", "every interface is clean and at 0 K; the search lets the outer 3 to 4 Å of each crystal mix, which for a reactive metal can take up most or all of the contact, as that may be only 11 Å thick", "the search is short and can miss the lowest arrangement, and the barriers have no image lowering or band bending", "the k-mesh is shifted to leave out the zone's centre, so states at a band's very edge aren't sampled; a negative barrier means that the Fermi level lies in the band, and its size is rough", "VASP supplied the band edges' small steps from the k-mesh to the true extrema, and the spin–orbit shift", "in choosing the cells, any more or less N than a stoichiometric face has was priced at whichever end of the semiconductor's range of chemical potentials favours it least", "the search could add or remove outer atoms, so the element that meets the contact needn't be the one that usually ends this face"], "electron_barrier_eV": 3.61, "hole_barrier_eV": 2.0, "hse06_band_gap_eV": 5.61, "interface_energy_J_per_m2": 1.85, "interface_energy_with_no_reservoir_J_per_m2": 1.92, "values_are": "means over the cells", "cells_without_a_result": 0, "barrier_standard_error_eV": 0.27, "barrier_standard_error_is": "from the 0.27 eV by which such a contact's cells usually scatter", "chemical_potentials_against_the_elements_eV": {"Al": -1.63, "N": -1.63, "Ti": -1.84, "Pt": -0.61}, "cells": [{"contact_face": "(100)", "contact_strains_percent": [0.8, -3.0], "area_angstrom2": 75.2, "formula": "Al81N81Pt59Ti20", "electron_barrier_eV": 3.61, "hole_barrier_eV": 2.0, "interface_energy_J_per_m2": 1.85, "rough_electron_barrier_at_the_opposite_face_eV": 2.6, "k_mesh": [6, 2, 1], "largest_force_eV_per_angstrom": 0.021, "relaxation_settled": true, "thickest_mixed_layer_angstrom": 0.0, "contact_atoms": 79, "contact_atoms_over_3.6_angstrom_from_the_semiconductors": 60, "structure_from_the_learned_potential": {"lattice_angstrom": [[0.0, 5.38, 0.0], [-13.977, -2.69, 0.0], [-5.343, -0.718, 38.703]], "species": ["Pt", "Pt", "Pt", "Pt", "Pt", "Pt", "Pt", "Pt", "Pt", "Pt", "Ti", "Pt", "Pt", "Ti", "Pt", "Ti", "Pt", "Ti", "Ti", "N", "N", "N", "N", "N", "N", "N", "N", "N", "Al", "Al", "Al", "Al", "Al", "Al", "Al", "Al", "Al", "N", "N", "N", "N", "N", "N", "N", "N", "N", "Al", "Al", "Al", "Al", "Al", "Al", "Al", "Al", "Al", "N", "N", "N", "N", "N", "N", "N", "N", "N", "Al", "Al", "Al", "Al", "Al", "Al", "Al", "Al", "Al", "N", "N", "N", "N", "N", "N", "N", "N", "N", "Al", "Al", "Al", "Al", "Al", "Al", "Al", "Al", "Al", "N", "N", "N", "N", "N", "N", "N", "N", "N", "Al", "Al", "Al", "Al", "Al", "Al", "Al", "Al", "Al", "N", "N", "N", "N", "N", "N", "N", "N", "N", "Al", "Al", "Al", "Al", "Al", "Al", "Al", "Al", "Al", "N", "N", "N", "N", "N", "N", "N", "N", "N", "Al", "Al", "Al", "Al", "Al", "Al", "Al", "Al", "Al", "N", "N", "N", "N", "N", "N", "N", "N", "N", "Al", "Al", "Al", "Al", "Al", "Al", "Al", "Al", "Al", "N", "N", "N", "N", "N", "N", "N", "N", "N", "Al", "Al", "Al", "Al", "Al", "Al", "Al", "Al", "Al", "Pt", "Pt", "Pt", "Pt", "Pt", "Pt", "Pt", "Pt", "Pt", "Pt", "Ti", "Ti", "Ti", "Ti", "Ti", "Pt", "Pt", "Pt", "Pt", "Pt", "Pt", "Pt", "Pt", "Pt", "Pt", "Pt", "Pt", "Pt", "Pt", "Pt", "Ti", "Ti", "Ti", "Ti", "Ti", "Pt", "Pt", "Pt", "Pt", "Pt", "Pt", "Pt", "Pt", "Pt", "Pt", "Pt", "Pt", "Pt", "Pt", "Pt", "Ti", "Ti", "Ti", "Ti", "Ti", "Pt", "Pt", "Pt", "Pt", "Pt"], "cartesian_positions_angstrom": [[-9.792, -1.335, -14.449], [-4.197, 4.054, -14.445], [-4.197, 1.354, -14.448], [-9.794, 1.363, -14.446], [-12.598, 1.37, -14.159], [-1.392, 4.061, -14.158], [-12.596, -1.325, -14.14], [-1.392, 1.366, -14.135], [-6.996, 1.356, -14.023], [-6.996, -1.334, -14.02], [-13.979, -2.681, -12.416], [-10.924, 2.71, -12.298], [-3.066, 0.018, -12.295], [-8.306, 2.711, -12.212], [-4.905, 2.697, -12.229], [-5.678, 0.021, -12.213], [-9.074, 0.008, -12.231], [-2.385, 2.74, -12.194], [-11.594, 0.046, -12.198], [-13.977, -2.688, -10.394], [-12.383, -0.002, -10.376], [-1.592, 2.688, -10.374], [-7.796, 2.686, -10.309], [-6.18, -0.004, -10.308], [-10.87, 2.691, -10.144], [-3.105, 0.002, -10.141], [-4.68, 2.689, -10.108], [-9.295, -0.001, -10.108], [-13.976, -0.885, -9.769], [-1.551, 4.492, -9.706], [-12.425, 1.802, -9.709], [-7.742, -0.897, -9.673], [-6.234, 1.794, -9.673], [-4.644, 4.474, -9.613], [-9.332, 1.783, -9.612], [-10.842, -0.917, -9.607], [-3.133, 1.773, -9.605], [-13.976, -0.895, -7.866], [-1.535, 4.476, -7.812], [-12.441, 1.786, -7.814], [-7.746, -0.909, -7.777], [-6.23, 1.781, -7.777], [-4.66, -0.891, -7.737], [-10.882, -0.892, -7.743], [-9.317, 1.799, -7.737], [-3.094, 1.797, -7.742], [0.0, 0.007, -7.196], [-1.538, 2.693, -7.178], [-12.438, 0.003, -7.179], [-9.307, -0.006, -7.161], [-4.67, 2.684, -7.161], [-3.093, -0.008, -7.162], [-10.884, 2.682, -7.163], [-6.214, -0.001, -7.147], [-7.763, 2.689, -7.146], [-12.435, 0.001, -5.29], [-9.316, -0.005, -5.274], [-10.88, 2.685, -5.277], [-6.213, 0.001, -5.264], [-7.764, 2.69, -5.264], [-3.097, -0.005, -5.276], [-4.661, 2.684, -5.274], [0.0, 0.007, -5.301], [-1.542, 2.691, -5.289], [0.0, 1.793, -4.672], [-10.875, -0.898, -4.679], [-12.43, 1.793, -4.676], [-7.765, -0.897, -4.666], [-9.32, 1.791, -4.674], [-4.657, 4.48, -4.674], [-6.213, 1.792, -4.666], [-1.547, 4.483, -4.676], [-3.102, 1.792, -4.679], [0.0, 1.793, -2.781], [-10.871, -0.897, -2.781], [-12.424, 1.793, -2.781], [-7.765, -0.897, -2.781], [-9.318, 1.793, -2.781], [-4.659, 4.483, -2.781], [-6.212, 1.793, -2.781], [-1.553, 4.483, -2.781], [-3.106, 1.793, -2.781], [-12.424, 0.0, -2.193], [-9.318, 0.0, -2.193], [-10.871, 2.69, -2.193], [-6.212, 0.0, -2.193], [-7.765, 2.69, -2.193], [-3.106, 0.0, -2.193], [-4.659, 2.69, -2.193], [0.0, 0.0, -2.193], [-1.553, 2.69, -2.193], [-12.424, 0.0, -0.294], [-9.318, 0.0, -0.294], [-10.871, 2.69, -0.294], [-6.212, 0.0, -0.294], [-7.765, 2.69, -0.294], [-3.106, 0.0, -0.294], [-4.659, 2.69, -0.294], [0.0, 0.0, -0.294], [-1.553, 2.69, -0.294], [0.0, 1.793, 0.294], [-10.871, -0.897, 0.294], [-12.424, 1.793, 0.294], [-7.765, -0.897, 0.294], [-9.318, 1.793, 0.294], [-4.659, 4.483, 0.294], [-6.212, 1.793, 0.294], [-1.553, 4.483, 0.294], [-3.106, 1.793, 0.294], [0.0, 1.793, 2.193], [-10.871, -0.897, 2.193], [-12.424, 1.793, 2.193], [-7.765, -0.897, 2.193], [-9.318, 1.793, 2.193], [-4.659, 4.483, 2.193], [-6.212, 1.793, 2.193], [-1.553, 4.483, 2.193], [-3.106, 1.793, 2.193], [-12.424, 0.0, 2.781], [-9.318, 0.0, 2.781], [-10.871, 2.69, 2.781], [-6.212, 0.0, 2.781], [-7.765, 2.69, 2.781], [-3.106, 0.0, 2.781], [-4.659, 2.69, 2.781], [0.0, 0.0, 2.781], [-1.553, 2.69, 2.781], [-12.425, 0.001, 4.683], [-9.317, 0.0, 4.684], [-10.871, 2.69, 4.688], [-6.213, 0.0, 4.683], [-7.764, 2.691, 4.685], [-3.106, -0.0, 4.686], [-4.66, 2.689, 4.685], [-0.0, 0.001, 4.686], [-1.551, 2.69, 4.683], [0.0, 1.794, 5.271], [-10.872, -0.893, 5.266], [-12.426, 1.792, 5.27], [-7.765, -0.896, 5.27], [-9.315, 1.792, 5.269], [-4.662, 4.484, 5.266], [-6.214, 1.792, 5.27], [-1.551, 4.482, 5.27], [-3.104, 1.795, 5.265], [-3.102, 1.798, 7.17], [-4.663, -0.894, 7.171], [-10.872, -0.889, 7.171], [-9.314, 1.793, 7.177], [-1.549, 4.48, 7.178], [-12.428, 1.791, 7.178], [-6.214, 1.791, 7.178], [-7.765, -0.895, 7.179], [0.0, 1.796, 7.18], [-10.871, 2.696, 7.732], [-3.106, 0.002, 7.736], [-4.659, 2.691, 7.741], [-0.001, 0.006, 7.759], [-7.763, 2.695, 7.76], [-9.318, -0.001, 7.759], [-6.214, -0.0, 7.764], [-12.424, -0.002, 7.766], [-1.551, 2.688, 7.766], [-10.872, 2.696, 9.633], [-3.105, -0.002, 9.643], [-4.662, 2.687, 9.654], [-13.976, -2.685, 9.681], [-7.769, 2.693, 9.682], [-9.32, -0.006, 9.686], [-6.204, -0.006, 9.692], [-1.562, 2.682, 9.697], [-12.42, -0.006, 9.697], [-9.337, 1.812, 10.256], [-12.408, 1.815, 10.26], [-4.641, 4.479, 10.278], [-1.567, 4.501, 10.284], [-3.124, 1.782, 10.288], [-6.203, 1.808, 10.299], [-10.868, -0.92, 10.326], [-7.772, -0.894, 10.362], [-13.974, -0.897, 10.376], [-12.344, -1.998, 12.556], [-9.538, 3.381, 12.558], [-1.168, 0.687, 12.572], [-6.732, 3.372, 12.576], [-3.949, 0.677, 12.585], [-3.958, 3.365, 12.585], [-6.777, 0.686, 12.587], [-1.121, 3.378, 12.586], [-9.521, 0.687, 12.596], [-12.359, 0.69, 12.601], [-13.75, 1.999, 14.394], [-8.124, 1.995, 14.403], [-10.943, -0.702, 14.409], [-5.38, -0.702, 14.411], [-2.522, 1.988, 14.42], [-10.936, 2.004, 14.552], [-2.568, 4.683, 14.561], [-5.334, 1.992, 14.568], [-8.154, -0.697, 14.577], [-13.73, -0.695, 14.581], [-12.331, 0.647, 16.526], [-9.542, 3.335, 16.53], [-3.949, 3.334, 16.531], [-1.159, 0.645, 16.529], [-6.745, 0.645, 16.529], [-9.542, 0.645, 16.531], [-6.745, 3.335, 16.528], [-1.159, 3.337, 16.531], [-12.332, -2.045, 16.526], [-3.948, 0.642, 16.531], [-10.958, -0.701, 18.452], [-8.14, 1.989, 18.449], [-2.562, 1.988, 18.444], [-13.713, 1.989, 18.46], [-5.346, -0.702, 18.456], [-10.932, 1.989, 18.497], [-8.142, -0.702, 18.504], [-2.551, 4.678, 18.507], [-13.739, -0.702, 18.492], [-5.348, 1.988, 18.494], [-12.335, 0.643, 20.452], [-9.542, 3.33, 20.48], [-3.963, 3.328, 20.474], [-1.15, 0.648, 20.478], [-6.731, 0.649, 20.472], [-9.544, 0.646, 20.479], [-6.732, 3.329, 20.473], [-1.152, 3.329, 20.478], [-12.338, -2.047, 20.452], [-3.965, 0.648, 20.473], [-10.905, -0.702, 22.436], [-8.164, 1.987, 22.414], [-2.529, 1.988, 22.412], [-13.766, 1.987, 22.438], [-5.347, -0.698, 22.401], [-11.063, 1.989, 22.465], [-8.062, -0.7, 22.416], [-2.632, 4.68, 22.413], [-13.61, -0.702, 22.465], [-5.35, 1.986, 22.517]]}, "structure_relaxed_in_r2scan": {"lattice_angstrom": [[0.0, 5.38, 0.0], [-13.977, -2.69, 0.0], [-5.347, -0.702, 38.717]], "species": ["Pt", "Pt", "Pt", "Pt", "Pt", "Pt", "Pt", "Pt", "Pt", "Pt", "Ti", "Pt", "Pt", "Ti", "Pt", "Ti", "Pt", "Ti", "Ti", "N", "N", "N", "N", "N", "N", "N", "N", "N", "Al", "Al", "Al", "Al", "Al", "Al", "Al", "Al", "Al", "N", "N", "N", "N", "N", "N", "N", "N", "N", "Al", "Al", "Al", "Al", "Al", "Al", "Al", "Al", "Al", "N", "N", "N", "N", "N", "N", "N", "N", "N", "Al", "Al", "Al", "Al", "Al", "Al", "Al", "Al", "Al", "N", "N", "N", "N", "N", "N", "N", "N", "N", "Al", "Al", "Al", "Al", "Al", "Al", "Al", "Al", "Al", "N", "N", "N", "N", "N", "N", "N", "N", "N", "Al", "Al", "Al", "Al", "Al", "Al", "Al", "Al", "Al", "N", "N", "N", "N", "N", "N", "N", "N", "N", "Al", "Al", "Al", "Al", "Al", "Al", "Al", "Al", "Al", "N", "N", "N", "N", "N", "N", "N", "N", "N", "Al", "Al", "Al", "Al", "Al", "Al", "Al", "Al", "Al", "N", "N", "N", "N", "N", "N", "N", "N", "N", "Al", "Al", "Al", "Al", "Al", "Al", "Al", "Al", "Al", "N", "N", "N", "N", "N", "N", "N", "N", "N", "Al", "Al", "Al", "Al", "Al", "Al", "Al", "Al", "Al", "Pt", "Pt", "Pt", "Pt", "Pt", "Pt", "Pt", "Pt", "Pt", "Pt", "Ti", "Ti", "Ti", "Ti", "Ti", "Pt", "Pt", "Pt", "Pt", "Pt", "Pt", "Pt", "Pt", "Pt", "Pt", "Pt", "Pt", "Pt", "Pt", "Pt", "Ti", "Ti", "Ti", "Ti", "Ti", "Pt", "Pt", "Pt", "Pt", "Pt", "Pt", "Pt", "Pt", "Pt", "Pt", "Pt", "Pt", "Pt", "Pt", "Pt", "Ti", "Ti", "Ti", "Ti", "Ti", "Pt", "Pt", "Pt", "Pt", "Pt"], "cartesian_positions_angstrom": [[-9.779, -1.319, -14.371], [-4.197, 4.074, -14.377], [-4.197, 1.372, -14.37], [-9.779, 1.383, -14.376], [-12.593, 1.381, -14.18], [-1.381, 4.072, -14.178], [-12.594, -1.305, -14.154], [-1.382, 1.385, -14.153], [-6.991, 1.377, -14.011], [-6.985, -1.313, -14.004], [-13.976, -2.681, -12.378], [-11.05, 2.717, -12.27], [-2.928, 0.026, -12.269], [-8.344, 2.722, -12.236], [-4.862, 2.729, -12.156], [-5.632, 0.034, -12.235], [-9.115, 0.036, -12.156], [-2.351, 2.742, -12.199], [-11.626, 0.054, -12.199], [-13.977, -2.688, -10.372], [-12.369, 0.003, -10.358], [-1.608, 2.693, -10.358], [-7.815, 2.688, -10.317], [-6.162, -0.001, -10.317], [-10.867, 2.702, -10.124], [-3.11, 0.013, -10.124], [-4.702, 2.696, -10.046], [-9.275, 0.006, -10.046], [-13.977, -0.881, -9.774], [-1.559, 4.499, -9.716], [-12.418, 1.809, -9.716], [-7.721, -0.902, -9.682], [-6.255, 1.788, -9.681], [-4.643, 4.484, -9.604], [-9.334, 1.793, -9.604], [-10.831, -0.91, -9.602], [-3.146, 1.78, -9.602], [-13.976, -0.893, -7.853], [-1.536, 4.476, -7.801], [-12.441, 1.787, -7.801], [-7.735, -0.913, -7.765], [-6.242, 1.777, -7.765], [-4.659, -0.883, -7.718], [-10.883, -0.89, -7.725], [-9.317, 1.807, -7.718], [-3.094, 1.8, -7.725], [-0.0, 0.006, -7.201], [-1.538, 2.695, -7.18], [-12.439, 0.006, -7.18], [-9.301, -0.004, -7.174], [-4.675, 2.686, -7.174], [-3.09, -0.004, -7.166], [-10.886, 2.685, -7.165], [-6.213, 0.001, -7.142], [-7.763, 2.69, -7.142], [-12.435, 0.003, -5.282], [-9.314, -0.005, -5.273], [-10.882, 2.686, -5.27], [-6.212, 0.002, -5.254], [-7.764, 2.691, -5.254], [-3.095, -0.004, -5.27], [-4.662, 2.685, -5.273], [0.0, 0.009, -5.296], [-1.542, 2.693, -5.282], [-0.0, 1.794, -4.675], [-10.874, -0.896, -4.685], [-12.43, 1.795, -4.679], [-7.765, -0.896, -4.669], [-9.321, 1.791, -4.68], [-4.656, 4.48, -4.68], [-6.212, 1.794, -4.669], [-1.546, 4.485, -4.679], [-3.103, 1.794, -4.685], [0.0, 1.793, -2.781], [-10.871, -0.897, -2.781], [-12.424, 1.793, -2.781], [-7.765, -0.897, -2.781], [-9.318, 1.793, -2.781], [-4.659, 4.483, -2.781], [-6.212, 1.793, -2.781], [-1.553, 4.483, -2.781], [-3.106, 1.793, -2.781], [-12.424, 0.0, -2.193], [-9.318, 0.0, -2.193], [-10.871, 2.69, -2.193], [-6.212, 0.0, -2.193], [-7.765, 2.69, -2.193], [-3.106, 0.0, -2.193], [-4.659, 2.69, -2.193], [0.0, 0.0, -2.193], [-1.553, 2.69, -2.193], [-12.424, 0.0, -0.294], [-9.318, 0.0, -0.294], [-10.871, 2.69, -0.294], [-6.212, 0.0, -0.294], [-7.765, 2.69, -0.294], [-3.106, 0.0, -0.294], [-4.659, 2.69, -0.294], [0.0, 0.0, -0.294], [-1.553, 2.69, -0.294], [0.0, 1.793, 0.294], [-10.871, -0.897, 0.294], [-12.424, 1.793, 0.294], [-7.765, -0.897, 0.294], [-9.318, 1.793, 0.294], [-4.659, 4.483, 0.294], [-6.212, 1.793, 0.294], [-1.553, 4.483, 0.294], [-3.106, 1.793, 0.294], [0.0, 1.793, 2.193], [-10.871, -0.897, 2.193], [-12.424, 1.793, 2.193], [-7.765, -0.897, 2.193], [-9.318, 1.793, 2.193], [-4.659, 4.483, 2.193], [-6.212, 1.793, 2.193], [-1.553, 4.483, 2.193], [-3.106, 1.793, 2.193], [-12.424, 0.0, 2.781], [-9.318, 0.0, 2.781], [-10.871, 2.69, 2.781], [-6.212, 0.0, 2.781], [-7.765, 2.69, 2.781], [-3.106, 0.0, 2.781], [-4.659, 2.69, 2.781], [0.0, 0.0, 2.781], [-1.553, 2.69, 2.781], [-12.424, -0.005, 4.674], [-9.318, -0.005, 4.675], [-10.871, 2.687, 4.68], [-6.213, -0.003, 4.676], [-7.764, 2.688, 4.679], [-3.107, -0.002, 4.679], [-4.659, 2.687, 4.679], [-0.001, -0.002, 4.679], [-1.552, 2.686, 4.675], [-0.001, 1.793, 5.275], [-10.871, -0.897, 5.273], [-12.425, 1.786, 5.269], [-7.765, -0.897, 5.275], [-9.316, 1.786, 5.27], [-4.662, 4.481, 5.274], [-6.211, 1.788, 5.274], [-1.554, 4.476, 5.273], [-3.104, 1.792, 5.274], [-3.102, 1.792, 7.172], [-4.663, -0.9, 7.17], [-10.872, -0.898, 7.172], [-9.316, 1.78, 7.164], [-1.554, 4.471, 7.168], [-12.426, 1.778, 7.163], [-6.212, 1.784, 7.17], [-7.766, -0.897, 7.174], [-0.001, 1.793, 7.173], [-10.872, 2.68, 7.738], [-3.105, -0.006, 7.755], [-4.661, 2.685, 7.76], [-0.0, -0.004, 7.752], [-7.765, 2.686, 7.756], [-9.318, -0.008, 7.779], [-6.214, -0.006, 7.782], [-12.425, -0.01, 7.78], [-1.551, 2.682, 7.786], [-10.874, 2.667, 9.617], [-3.094, -0.013, 9.645], [-4.672, 2.678, 9.655], [-13.969, -2.7, 9.631], [-7.776, 2.682, 9.639], [-9.32, -0.017, 9.699], [-6.202, -0.014, 9.695], [-1.563, 2.674, 9.708], [-12.42, -0.021, 9.701], [-9.328, 1.816, 10.275], [-12.42, 1.814, 10.27], [-4.632, 4.473, 10.301], [-1.54, 4.506, 10.294], [-3.135, 1.772, 10.305], [-6.228, 1.808, 10.306], [-10.869, -0.954, 10.311], [-7.763, -0.923, 10.358], [-13.975, -0.934, 10.367], [-12.36, -1.967, 12.563], [-9.516, 3.41, 12.572], [-1.143, 0.706, 12.587], [-6.747, 3.399, 12.593], [-3.946, 0.71, 12.629], [-3.963, 3.4, 12.633], [-6.774, 0.723, 12.618], [-1.121, 3.411, 12.62], [-9.498, 0.729, 12.63], [-12.382, 0.733, 12.624], [-13.744, 2.038, 14.429], [-8.129, 2.035, 14.435], [-10.939, -0.654, 14.427], [-5.366, -0.658, 14.439], [-2.534, 2.028, 14.442], [-10.941, 2.058, 14.577], [-2.554, 4.726, 14.609], [-5.346, 2.036, 14.622], [-8.144, -0.672, 14.624], [-13.727, -0.669, 14.623], [-12.327, 0.684, 16.569], [-9.548, 3.372, 16.571], [-3.944, 3.368, 16.581], [-1.155, 0.681, 16.576], [-6.749, 0.682, 16.578], [-9.547, 0.685, 16.568], [-6.747, 3.372, 16.583], [-1.152, 3.373, 16.577], [-12.329, -2.01, 16.571], [-3.946, 0.676, 16.579], [-10.949, -0.665, 18.492], [-8.145, 2.026, 18.484], [-2.553, 2.024, 18.485], [-13.72, 2.025, 18.493], [-5.346, -0.666, 18.489], [-10.928, 2.023, 18.544], [-8.154, -0.664, 18.543], [-2.543, 4.713, 18.55], [-13.737, -0.667, 18.536], [-5.346, 2.021, 18.536], [-12.336, 0.677, 20.5], [-9.546, 3.365, 20.531], [-3.957, 3.363, 20.513], [-1.144, 0.679, 20.53], [-6.739, 0.681, 20.509], [-9.548, 0.68, 20.532], [-6.739, 3.365, 20.509], [-1.146, 3.363, 20.53], [-12.335, -2.012, 20.5], [-3.956, 0.68, 20.512], [-10.92, -0.667, 22.508], [-8.155, 2.02, 22.475], [-2.538, 2.02, 22.476], [-13.751, 2.021, 22.508], [-5.348, -0.665, 22.448], [-11.04, 2.021, 22.504], [-8.084, -0.667, 22.457], [-2.608, 4.713, 22.456], [-13.631, -0.671, 22.505], [-5.348, 2.018, 22.517]]}}], "notes_on_the_results": {"notes": ["the search could add or remove atoms at the chemical potentials given, as if from a reservoir, and the interface energy includes what that gained; had the two crystals been their only source, with pure elements left over, the same cells would give 1.92 J/m², or less if those elements reacted in turn"]}, "run_times": ["structure search with the learned potential PET-MAD, 3 runs (75 to 241 atoms): 513 to 1,654 s each on 16 vCPUs (AMD EPYC).", "r²SCAN relaxation in our DFT code (241 atoms): 1,117 s on 16 vCPUs (Intel Xeon).", "r²SCAN single point in our DFT code (241 atoms): 1,645 s on 16 vCPUs (AMD EPYC)."]}